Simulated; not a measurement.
{"formula": "BiVO4", "space_group": "I4_1/a", "property": "point defect", "of": {"defect": "Bi vacancy"}, "method": {"name": "r²SCAN supercell at one k-point, searched from several starting structures in PBEsol, corrected for its size, and set against HSE06's band edges", "program": "VASP 6.6.1, with our DFT code for the band edges and the permittivity, our DFT code for the search for higher spins, and pydefect 0.10.1 for the correction", "known_error": "This sort of defect wasn't checked systematically, but donors' levels deeper than 0.1 eV were 0.4 eV from measured ones on average, and anion vacancies' 0.6 eV; formation energies were 0.5 eV off for Schottky and Frenkel pairs, nearly all in halides, and a like calculation of neutral oxygen vacancies was 0.8 eV off."}, "notes": ["Charges from +3 to −3 were calculated, in a supercell of 60 atoms whose images lie 10.0 Å apart. There, at one mean-value k-point, away from Γ, VASP relaxed 43 defect structures with PBEsol, and then, with r²SCAN, the best at each charge that the defect held. A relaxation stops, often at its first step in the second functional, once it is predicted to gain under 4 meV more in the first or 8 meV in the second, and that gain is counted. One that runs out of steps may have up to 50 meV left. The size correction (after Kumagai and Oba) uses a static permittivity of 67 to 90 by axis.", "The remaining notes are on the crystal's structure and ground state.", "With spin–orbit coupling a gap in r²SCAN is usually too narrow, so it needn't be nearer the real one than the gap without."], "caution": "Some of these results are doubtful; see the notes after them.", "structure": {"origin_choice": 2, "cell": {"a": 5.121, "c": 11.621}, "sites": [["Bi", "4a", 0, 0.25, 0.125], ["V", "4b", 0, 0.25, 0.625], ["O", "16f", 0.1391, 0.0011, 0.7037]], "relaxed_in": "r²SCAN", "starting_structure": "a calculated one from the Materials Project"}, "values": {"host_band_gap_eV": 3.29, "stable_charges": [3, 1, -3], "transition_levels": [{"charges": "+3/+1", "above_valence_band_eV": null, "below_conduction_band_eV": null}, {"charges": "+1/-3", "above_valence_band_eV": 0.88, "below_conduction_band_eV": 2.41}], "formation_energy_with_fermi_level_at_valence_band_top_eV": {"+3": null, "+2": 3.12, "+1": 3.21, "-1": 5.69, "-3": 6.72}, "formation_energy_with_fermi_level_in_mid_gap_eV": 1.78, "growth_for_these_energies": {"favours_the_defect": "most", "chemical_potentials_from_elements_at_0_K_eV": {"Bi": -2.38}, "in_equilibrium_with": ["O₂ gas at 1000 K and 1 bar", "solid V₂O₅ from our own calculations"]}, "opposite_growth": {"chemical_potentials_from_elements_at_0_K_eV": {"Bi": 0.0}, "in_equilibrium_with": ["elemental Bi"], "adds_to_formation_energy_eV": 2.38}, "unpaired_electrons": {"+3": 0, "+1": 2, "-3": 0}}, "ground_state": {"method": "r²SCAN", "program": "our DFT code", "energy_above_hull_meV_per_atom": 0, "magnetic_order": "none"}, "notes_on_the_results": {"notes": ["Aligned by the mean electrostatic potential, HSE06's valence-band top lies 0.46 eV below r²SCAN's, and its conduction-band bottom 0.42 eV above r²SCAN's, whose gap is 2.41 eV with the supercell's settings. These values leave out spin–orbit coupling, which narrows the ground state's gap by 0.14 eV. Unless it is said below, a deep level stays put while those edges move, so its depth changes by that edge's shift.", "The level (+1/−3) takes more than one electron at once (negative U), and there the charge 0 lies 1.60 eV higher by a hydrogen-like estimate, −1 lies 0.72 eV higher and −2 lies 0.85 eV higher by a hydrogen-like estimate.", "At a charge of −3, its 8 nearest O (at first 2.43 to 2.47 Å away) move about 0.15 Å outwards. At a charge of +1, with two unpaired electrons and 95% of the atoms' spin on two O, one O atom nearby moves 2.2 Å, into the empty site, and then has 1 O at 1.23 Å, while one other O atom moves 2.0 Å towards the site. At a charge of +3, one O atom nearby moves 2.6 Å, into the empty site, and then has 2 O at 1.35 to 1.50 Å, while 2 other O atoms move 1.5 to 2.0 Å towards the site, and 4 atoms have between them formed 3 O–O bonds of 1.35 to 1.50 Å.", "At a charge of −1 it or the atoms near it can rearrange, but the best such structure that was found misses being stable by 0.72 eV where it comes nearest: one O atom nearby moves 1.0 Å, and then has 1 O at 1.47 Å.", "Where a closed shell's last filled and first empty orbitals lay close in energy and were at least partly localised, our DFT code relaxed it in r²SCAN both without spin and as a triplet. For the charge of +1, where they lay 0.15 eV apart, the triplet was then relaxed in VASP too, and there it lies 1.29 eV lower than the closed shell, and so takes its place. No state with opposed spins and no net moment was sought.", "At a charge of −1 or above, the vacancy's holes can bond the anions around it in many ways. So further starting structures brought those anions together, or moved one towards the empty site. The most promising new structures, if any, were also relaxed in r²SCAN, and count where it finds them clearly lower. A still lower one isn't ruled out. That near the valence-band top, and at so high a charge, (+3/+1) may not lie in the gap at all, given the error of the correction for the cell's size.", "O₂ is taken as no richer than at 1000 K and 1 bar, and all else is at 0 K. With the Fermi level less than 1.05 eV below the conduction-band bottom its energy is below zero, so it would form until it had pushed the Fermi level back.", "The size correction reaches 1.7 eV, so the energy at a charge of −3 is less sure. The level (+3/+1) lies inside r²SCAN's own valence band, and would leave the gap if it moved with that edge to HSE06's. Each charge's spin was chosen at a k-point that splits degenerate levels, and in PBEsol unless another came close there or a triplet was run as above, so a higher one may be the true one. Only the nearest neighbours are listed, so longer bonds may be left out. In such a compound of Bi and V, HSE06's gap may be too wide as well as too narrow, and the levels' depths err with it. The edges' error also passes into the formation energies of charged states, and of those with a shallow or localised carrier.", "At one or more charges, the potentials at the distant atoms, on which the correction for the supercell's size is aligned, disagree among themselves. So that correction is unusually uncertain there, and the values that it's likeliest to spoil aren't given.", "The remaining notes are on the crystal's structure and ground state.", "The crystal's relaxation began in space group C2/c with 12 atoms in the primitive cell, and ended within 0.03 Å of the higher symmetry of space group I4_1/a.", "Without spin–orbit coupling, a wide gap in r²SCAN of an oxide of Bi is typically within about 10% of the measured edge of absorption."]}, "run_times": {"this_property": ["Our DFT code, r²SCAN single point, 2 runs (12 atoms): 6 s (75 k-points) and 16 s (256 k-points) on 4 vCPUs (AMD EPYC).", "Our DFT code, r²SCAN single point with band energies (12 atoms, 75 k-points, bands at 125 k-points): 9 s on 16 vCPUs (AMD EPYC).", "Our DFT code, r²SCAN single point with band energies (12 atoms, 128 k-points, bands at 4 k-points): 12 s on 4 vCPUs (AMD EPYC).", "Our DFT code, HSE06 single point with band energies (12 atoms, 75 k-points, bands at 7 k-points): 92 s on 16 vCPUs (AMD EPYC).", "Our DFT code, r²SCAN DFPT Γ-point phonons, permittivity and Born charges with their ground state (12 atoms, 96 k-points, further k-points of its own for the field's response): 28 s on 16 vCPUs (AMD EPYC).", "Our DFT code, r²SCAN DFPT Γ-point phonons with their ground state (12 atoms, 384 k-points): 54 s on 16 vCPUs (AMD EPYC).", "pydefect, finite-size charge corrections, 54 runs: 2 to 4 s each on 4 vCPUs, summing to 2.2 min.", "Our DFT code, r²SCAN relaxation of a supercell's atoms, to compare its spins, 2 runs (59 atoms, 1 k-point): 3.6 min (5 steps) and 12 min (spin-polarised, 8 steps) on 4 vCPUs (Intel Xeon).", "Its runs, timed or not, include those on the perfect crystal, and any on an element, but not those behind its hull of competing phases."]}}